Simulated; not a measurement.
{"formula": "BaCu5Au7", "space_group": "Imm2", "property": "relaxed structure and formation energy", "method": {"name": "r²SCAN", "program": "dft", "known_error": "On alloys and other crystals with few anions or none in our tests, it missed measured formation enthalpies by 0.05 eV per atom and volumes by 1.5% on average. Its competing phases and elements may have used any of our builds. Put on one zero, their energies agreed within 0.13 meV per atom in nine of ten, but about one magnetic run in fifty ended in another state."}, "notes": ["A learned potential took the relaxation's first steps, and DFT finished it. No distortion of lower symmetry was looked for, except any that an order of spins or orbitals brings, so the crystal may be unstable against one.", "The values with spin–orbit coupling rest on a further run, with no atom moved. All the others leave it out.", "The hull is built from a list of measured and predicted phases of these elements, in the same method. Most of those were relaxed by a learned potential and then loosely by DFT, which in a few left the potential's cell as it was.", "In our tests the cohesive energies of 22 transition metals missed by 0.4 eV per atom on average, and a compound carries its elements' errors in proportion.", "The states at the Fermi level are averaged over about 0.1 eV.", "A label such as Cu1 counts that element's sites, in the structure's order.", "The formation energy is relative to bcc Ba, fcc Cu and fcc Au.", "Our list of phases has no other structure of this formula, so none was compared."], "structure": {"cell": {"a": 5.287, "b": 9.133, "c": 9.15}, "sites": [["Ba", "2a", 0, 0, 0], ["Cu", "2b", 0, 0.5, 0.259], ["Cu", "8e", 0.248, 0.255, 0.2481], ["Au", "2a", 0, 0, 0.3462], ["Au", "2a", 0, 0, 0.6596], ["Au", "2b", 0, 0.5, 0.7266], ["Au", "4d", 0, 0.2813, 0.4947], ["Au", "4d", 0, 0.3468, 0.0038]], "relaxed_in": "r²SCAN", "before_relaxation": {"source": "a calculated one from the Alexandria database", "space_group": "Imm2", "cell": {"a": 5.331, "b": 9.27, "c": 9.28}, "sites": [["Ba", "2a", 0, 0, 0], ["Cu", "2b", 0, 0.5, 0.2598], ["Cu", "8e", 0.2483, 0.2553, 0.2489], ["Au", "2a", 0, 0, 0.3472], ["Au", "2a", 0, 0, 0.6582], ["Au", "2b", 0, 0.5, 0.7273], ["Au", "4d", 0, 0.2805, 0.4957], ["Au", "4d", 0, 0.3474, 0.004]]}}, "values": {"formation_energy_eV_per_atom": -0.182, "energy_above_hull_meV_per_atom": 65, "cohesive_energy_eV_per_atom": 3.68, "band_gap_eV": 0.0, "states_at_fermi_level_per_eV_per_atom": 0.22, "unenhanced_sommerfeld_coefficient_mJ_per_K2_per_mol_of_atoms": 0.52, "density_g_per_cm3": 13.79, "volume_Å3_per_atom": 16.99, "magnetic_order": "none", "formation_energy_with_spin_orbit_eV_per_atom": -0.183, "band_gap_with_spin_orbit_eV": 0.0, "states_at_fermi_level_with_spin_orbit_per_eV_per_atom": 0.23, "dimensions_of_bonding": 3, "is_polar": true, "nearest_neighbours_Å": {"Cu–Cu": 2.6, "Cu–Au": 2.62, "Ba–Au": 3.11}, "neighbours": {"Ba": "10 Au at 3.11 to 3.36 Å and 10 Cu (2 at 3.44, 4 at 3.48 and 4 at 3.51 Å)", "Cu1": "4 Cu at 2.60 Å, 6 Au (2 at 2.72, 2 at 2.80 and 2 at 2.94 Å) and 2 Ba at 3.44 Å [distorted icosahedron]", "Cu2": "3 Cu (1 at 2.60, 1 at 2.62 and 1 at 2.66 Å), 7 Au at 2.62 to 2.85 Å and 2 Ba at 3.48 and 3.51 Å [icosahedron]", "Au1": "4 Cu at 2.82 Å, 9 Au (5 at 2.86 to 2.91 and 4 at 3.32 Å) and 1 Ba at 3.17 Å", "Au2": "6 Cu (4 at 2.73 and 2 at 2.80 Å), 7 Au (1 at 2.87, 2 at 2.98 and 4 at 3.31 Å) and 1 Ba at 3.11 Å", "Au3": "4 Cu at 2.69 Å, 6 Au (2 at 2.86, 2 at 2.90 and 2 at 2.91 Å) and 2 Ba at 3.36 Å [distorted icosahedron]", "Au4": "5 Cu (2 at 2.62, 2 at 2.69 and 1 at 2.94 Å), 5 Au (2 at 2.89, 2 at 2.91 and 1 at 2.98 Å) and 2 Ba at 3.31 Å [distorted icosahedron]", "Au5": "5 Cu (3 at 2.72 and 2 at 2.85 Å), 8 Au (4 at 2.80 to 2.90 and 4 at 3.31 to 3.32 Å) and 1 Ba at 3.17 Å"}, "lowest_mixture_of_other_formulas": [{"formula": "BaAu5", "space_group": "P6/mmm", "share_of_atoms": 0.462, "formation_energy_eV_per_atom": -0.486, "structure_is_from": "the Materials Project"}, {"formula": "Cu3Au", "space_group": "Pm-3m", "share_of_atoms": 0.462, "formation_energy_eV_per_atom": -0.041, "structure_is_from": "the Materials Project"}, {"formula": "CuAu", "space_group": "P4/mmm", "share_of_atoms": 0.077, "formation_energy_eV_per_atom": -0.055, "structure_is_from": "the Materials Project"}], "energy_above_that_mixture_meV_per_atom": 65}, "notes_on_the_results": {"notes": ["No lower state came from starting with parallel spins."]}, "run_times": {"relaxation_and_ground_state": ["The learned potential PET-MAD, first guess at the structure, which DFT may not use (13 atoms): 8 s on 4 vCPUs (AMD EPYC).", "r²SCAN single point, 4 runs (13 atoms): from 33 s (160 k-points, light settings) to 75 s (160 k-points, spin-polarised, light settings) on 4 vCPUs (Intel Xeon), summing to 3.6 min.", "r²SCAN single point (13 atoms, 384 k-points): 26 s on 16 vCPUs (Intel Xeon).", "r²SCAN relaxation (13 atoms, 160 k-points, 5 steps): 40 s on 16 vCPUs (Intel Xeon).", "r²SCAN single point with band energies (13 atoms, 180 k-points, bands at 228 k-points): 45 s on 16 vCPUs (Intel Xeon).", "r²SCAN single point with density of states (13 atoms, 144 k-points, 1,152-point k-mesh for the density of states): 27 s on 16 vCPUs (Intel Xeon).", "r²SCAN+SOC single point with density of states (13 atoms, 144 k-points, 1,152-point k-mesh for the density of states): 94 s on 16 vCPUs (Intel Xeon).", "Together these used 77 vCPU-minutes."]}}